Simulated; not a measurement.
{"material": "amorphous As₂₉Se₄₄Te₂₇", "family": "infrared chalcogenide glasses", "design": {"base": "Se", "second": "As", "second_percent": 29, "third": "Te", "third_percent": 27, "fourth": null, "fourth_percent": 0}, "nominal_atomic_percent": {"As": 29.0, "Se": 44.0, "Te": 27.0}, "method": "One cell of this glass, which learned potentials quenched from the melt and DFT then relaxed. One cell's values scatter about the glass's. The melts were cooled under a load, which was chosen to bring six trial glasses near their measured densities. So fast a quench leaves more disorder than a real glass has, and the composition may really crystallise or unmix. VASP then calculated the cells in r²SCAN+rVV10 at one k-point, without spin. A cell counts as relaxed if no force is over 0.15 eV/Å. A learned potential proposes how the ions follow a strain or a field, and directions in which it slides are pinned. That can leave one cell's modulus a fifth too high. The moduli are Voigt's averages, an upper bound. Neighbours are counted within 0.4 Å of the sum of their covalent radii but not across four-membered rings, and their means are over the atoms. The mean bond length averages each kind of bond's median. The formation energy is from the elements' crystals and molecules, whose runs had their own cutoff and k-meshes, with no correction. The electrons' responses are plain r²SCAN's. The spectrum is of independent electrons on a finer mesh, with the empty bands raised by HSE06's shift. Tauc's line is fitted where α is 100,000 to 400,000 per cm. The index is at 1550 nm, from that spectrum alone. The index leaves out the defects' absorption, below the Tauc gap or under 0.25 eV in r²SCAN. A nearly gapless cell's index can be a fifth from the others'.", "check_against_measurements": {"summary": "Against measurements on chalcogenide films and glasses, this method's mean error, and its root-mean-square error in a change, were: density 3% low and 4% (32 cases, and 1 with no value); Young's modulus 14% low and 20% (32 cases); index 7% high and 11% (18 cases); dielectric constant κ 4% high and 24% (8 cases, and 2 with no value); Tauc gap 22% low and 29% (27 cases). Over amorphous materials of all sorts, they were 1% high and 2% for 50 bond lengths, and 1% high and 13% for 53 coordination numbers. Between like materials the Tauc gap did no better than predicting no change. There were too few cases to judge dielectric constant κ. No formation energy or thermal conductivity was compared.", "properties": {"density": {"bar": "met", "least_change_taken_as_resolved": "10%"}, "Young's modulus": {"bar": "missed, with an error in a change of 20%, against a bar of 13% and 44% for predicting no change", "least_change_taken_as_resolved": "22%"}, "refractive index": {"bar": "missed, with an error in a change of 11%, against a bar of 3.5% and 22% for predicting no change", "least_change_taken_as_resolved": "13%"}, "mean bond length": {"bar": "missed, with an error in a change of 2.7% among films, against a bar of 2% and 22% for predicting no change", "least_change_taken_as_resolved": "4%"}, "mean coordination number": {"bar": "missed, with an error in a change of 13% (15% among films), against a bar of 10% and 69% for predicting no change", "least_change_taken_as_resolved": "17%"}}, "failed": {"Tauc gap, between like materials": "an error in a change of 29%, against a bar of 9% and 24% for predicting no change"}}, "atoms_in_the_cell": {"As": 28, "Se": 43, "Te": 26}, "density_g_per_cm3": 4.742, "youngs_modulus_gpa": 15.855, "mean_coordination": 2.289, "mean_bond_length_angstrom": 2.514, "formation_energy_ev_per_atom": 0.016, "bulk_modulus_gpa": 13.347, "shear_modulus_gpa": 6.089, "failures": [], "structure_from_the_learned_potential": {"cubic_cell_side_angstrom": 14.401, "positions_angstrom": {"As": [[2.006, 8.277, 12.759], [12.622, 9.175, 5.801], [4.68, 13.45, 6.716], [6.415, 1.448, 4.745], [6.007, 0.45, 11.13], [10.871, 10.823, 3.205], [11.297, 2.863, 11.592], [4.1, 5.713, 12.106], [13.899, 5.521, 12.518], [13.291, 3.05, 4.492], [1.748, 2.896, 12.925], [13.057, 11.404, 0.069], [1.555, 1.99, 2.1], [2.41, 3.908, 4.675], [9.936, 6.016, 8.131], [5.903, 4.531, 3.89], [11.252, 1.009, 0.493], [0.799, 10.075, 3.12], [8.652, 12.973, 1.288], [6.857, 9.831, 4.879], [10.159, 7.443, 13.173], [9.202, 0.927, 9.798], [5.559, 11.115, 11.92], [3.909, 0.598, 14.049], [0.505, 4.337, 7.541], [4.377, 8.568, 2.836], [5.572, 11.261, 0.947], [12.816, 13.85, 11.922]], "Se": [[7.953, 5.532, 6.845], [2.349, 0.662, 12.206], [13.422, 6.254, 7.368], [10.267, 2.46, 8.309], [11.906, 5.151, 11.139], [3.665, 3.035, 0.025], [11.648, 11.356, 5.403], [4.466, 0.015, 4.574], [2.057, 8.033, 3.251], [2.49, 5.34, 6.645], [3.931, 11.77, 13.621], [7.178, 2.123, 12.4], [14.096, 7.876, 12.018], [14.036, 1.018, 3.317], [14.278, 13.382, 13.762], [11.069, 8.566, 11.22], [0.729, 10.281, 0.717], [6.303, 13.465, 1.558], [3.702, 5.262, 3.157], [13.449, 1.741, 11.326], [2.383, 6.142, 13.836], [2.517, 14.242, 1.503], [6.972, 0.703, 8.902], [6.986, 10.734, 7.114], [9.041, 0.933, 1.45], [13.339, 8.598, 3.568], [6.017, 2.48, 2.597], [10.663, 14.075, 12.965], [11.438, 5.308, 6.357], [1.025, 4.432, 9.887], [8.858, 8.481, 4.753], [10.882, 3.219, 13.936], [12.377, 12.454, 2.124], [4.143, 10.986, 2.844], [0.368, 4.756, 3.649], [5.37, 3.296, 5.927], [9.001, 12.321, 3.598], [0.085, 2.533, 0.27], [3.38, 7.647, 10.841], [4.542, 12.094, 10.001], [0.251, 9.933, 6.821], [3.005, 11.774, 6.374], [5.09, 8.234, 5.13]], "Te": [[1.292, 13.023, 4.965], [6.013, 6.255, 8.344], [3.646, 3.967, 10.135], [2.351, 10.619, 10.008], [7.287, 6.497, 12.022], [8.645, 6.053, 1.603], [9.956, 8.642, 7.711], [10.763, 1.2, 6.141], [8.154, 8.728, 2.175], [11.748, 8.304, 0.677], [8.705, 9.021, 10.169], [13.01, 10.968, 10.397], [12.462, 13.813, 7.785], [1.086, 0.993, 6.491], [10.232, 12.977, 9.146], [6.851, 3.988, 10.579], [3.123, 0.62, 8.278], [7.495, 12.879, 12.087], [14.324, 8.809, 9.128], [6.51, 5.348, 0.11], [5.769, 9.158, 8.73], [9.352, 3.539, 4.817], [11.299, 3.82, 2.897], [13.176, 5.982, 0.661], [8.129, 9.117, 13.46], [0.547, 12.78, 9.467]]}}, "structure_relaxed_by_dft": {"cubic_cell_side_angstrom": 14.558, "positions_angstrom": {"As": [[1.549, 7.789, 13.15], [12.364, 9.24, 5.472], [4.591, 13.523, 6.927], [6.52, 1.471, 5.202], [5.966, 0.85, 11.412], [10.866, 11.42, 3.057], [11.201, 2.636, 11.827], [4.168, 5.653, 12.577], [13.962, 5.015, 12.578], [13.744, 3.206, 4.598], [1.869, 2.63, 13.094], [13.002, 11.718, 0.138], [1.716, 1.974, 2.096], [2.628, 4.007, 4.692], [10.504, 6.308, 7.459], [6.205, 4.69, 4.164], [11.171, 1.015, 0.55], [0.427, 10.186, 2.984], [8.448, 13.309, 1.437], [6.272, 10.29, 5.273], [9.952, 7.353, 13.28], [9.114, 0.556, 9.702], [5.512, 11.36, 12.298], [3.922, 0.271, 14.311], [0.876, 4.079, 7.653], [4.112, 8.767, 2.945], [5.473, 11.499, 1.187], [12.849, 13.94, 11.941]], "Se": [[9.412, 6.178, 5.284], [2.404, 0.356, 12.416], [13.943, 5.858, 8.331], [10.253, 2.382, 8.511], [11.902, 4.897, 11.274], [3.769, 2.774, 0.04], [11.694, 11.57, 5.292], [4.354, 0.418, 5.045], [1.777, 8.177, 3.084], [2.679, 5.338, 6.736], [3.835, 11.902, 13.985], [7.563, 2.34, 12.451], [0.171, 6.917, 11.337], [14.348, 1.119, 3.45], [14.395, 13.393, 13.701], [10.397, 7.555, 10.808], [0.516, 10.497, 0.601], [6.122, 13.699, 1.952], [4.0, 5.453, 3.367], [13.424, 1.71, 11.465], [2.182, 5.687, 14.083], [2.468, 14.261, 1.628], [6.784, 0.884, 9.1], [6.434, 10.826, 7.599], [8.812, 1.104, 1.052], [12.999, 8.814, 3.122], [6.101, 2.528, 3.063], [10.755, 14.223, 13.117], [12.67, 6.13, 6.348], [1.462, 3.578, 9.955], [8.433, 9.225, 4.864], [11.084, 3.256, 14.155], [12.623, 12.869, 2.207], [3.896, 11.189, 2.956], [0.64, 4.832, 3.566], [6.034, 3.594, 6.329], [9.212, 13.082, 3.698], [0.179, 2.375, 0.292], [3.697, 7.919, 11.951], [4.427, 12.166, 10.335], [14.489, 9.751, 6.547], [2.934, 11.854, 6.402], [4.762, 8.449, 5.292]], "Te": [[1.293, 13.244, 5.05], [7.047, 6.621, 8.24], [3.953, 4.065, 10.354], [2.389, 10.543, 10.069], [7.175, 6.509, 12.16], [8.565, 6.28, 1.74], [10.429, 8.972, 7.749], [11.449, 1.273, 6.545], [8.162, 8.971, 2.336], [12.203, 8.454, 14.17], [9.339, 9.781, 10.375], [12.983, 11.151, 10.273], [12.24, 13.619, 8.069], [1.042, 0.913, 6.768], [9.541, 13.021, 8.194], [7.403, 4.167, 10.569], [2.942, 0.271, 8.642], [7.309, 13.287, 12.365], [14.079, 8.955, 8.93], [6.392, 5.668, 0.128], [6.33, 8.895, 9.381], [9.716, 3.669, 4.847], [11.725, 3.839, 3.009], [13.476, 6.196, 0.373], [8.816, 9.688, 13.365], [0.685, 12.754, 9.573]]}}, "run_times": ["melt and quench on a learned NEP in LAMMPS, and an anneal on PET-MAD-S 1.6, 6 runs (97 to 103 atoms): 964 to 1,048 s each on 4 vCPUs (AMD EPYC).", "r²SCAN+rVV10 relaxation in VASP, 6 runs (97 to 103 atoms): 1,009 to 3,220 s each on 16 vCPUs (AMD EPYC).", "r²SCAN response to a field in VASP, 2 runs (97 to 103 atoms): 2,682 to 3,964 s each on 16 vCPUs (AMD EPYC).", "r²SCAN+rVV10 force constants in VASP, 2 runs (97 to 103 atoms): 658 to 696 s each on 16 vCPUs (AMD EPYC).", "r²SCAN+rVV10 elastic constants in VASP, 6 runs (97 to 103 atoms): 920 to 1,542 s each on 16 vCPUs (AMD EPYC, Intel Xeon).", "HSE06 levels in VASP, 4 runs (97 to 103 atoms): 161 to 224 s each on 16 vCPUs (AMD EPYC, Intel Xeon).", "r²SCAN optical spectrum in VASP, 4 runs (97 to 103 atoms): 492 to 1,169 s each on 16 vCPUs (AMD EPYC).", "r²SCAN response to a field in VASP, with no result, 2 runs: 104 to 169 s each on 16 vCPUs (AMD EPYC)."]}